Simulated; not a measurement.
{"formula": "CaSc2O4", "space_group": "Pnma", "property": "Seebeck coefficient against doping and temperature", "of": {"carriers": "holes"}, "method": {"name": "Boltzmann equation at a constant relaxation time, on HSE06's bands with spin–orbit coupling, as our own script fitted them to its levels and r²SCAN's", "program": "The DFT code and BoltzTraP2 26.3.1", "known_error": "In our only tests with gaps over 1 eV in r²SCAN, on three oxides and TiCoSb, whose gaps reach 2.2 eV, it fell short of all 14 measured coefficients, typically by a third. Our checks add no k-points between the lines that a note describes, so a value can occasionally be off by several times what they show, above all where many bands cross near an edge, as in a supercell."}, "notes": ["Each mass is that of one parabolic band with as many holes and the same conductivity or Seebeck coefficient.", "The values without an axis are for grains of all orientations side by side.", "While one sign of carrier conducts, the coefficient depends on how the relaxation time changes with energy, and not on its length. The second set of values has scattering in proportion to the density of states, which in doped crystals missed measurements by more, nearly always falling short, and sometimes had the wrong sign.", "Doping only moves the Fermi level in the static crystal's bands, which is crude at 10²¹ per cm³. Phonon drag and polarons are left out, and whether the crystal can be so doped or so heated isn't calculated.", "The remaining notes are on the crystal's structure and ground state.", "The gap in r²SCAN is typically 20 to 30% too narrow, by our tests."], "caution": "Some of these results are doubtful; see the notes after them.", "structure": {"cell": {"a": 9.44, "b": 3.138, "c": 11.095}, "sites": [["Ca", "4c", 0.2443, 0.25, 0.1527], ["Sc", "4c", 0.0701, 0.25, 0.3876], ["Sc", "4c", 0.0802, 0.25, 0.893], ["O", "4c", 0.08, 0.25, 0.5756], ["O", "4c", 0.2923, 0.25, 0.8281], ["O", "4c", 0.3765, 0.25, 0.524], ["O", "4c", 0.4781, 0.25, 0.284]], "relaxed_in": "r²SCAN", "starting_structure": "a measured one from the Crystallography Open Database"}, "values": {"net_doping_per_cm3": [1e+18, 1e+19, 1e+20, 1e+21], "seebeck_coefficient_microvolt_per_K": {"300 K": [621, 424, 235, 92], "600 K": [729, 530, 335, 158], "900 K": [787, 589, 391, 204]}, "seebeck_coefficient_with_scattering_by_density_of_states_microvolt_per_K": {"300 K": [556, 358, 171, 37], "600 K": [653, 455, 260, 90], "900 K": [713, 515, 318, 135]}, "seebeck_coefficient_by_axis_microvolt_per_K": {"a": {"300 K": [606, 408, 219, 78], "600 K": [704, 506, 311, 133], "900 K": [753, 555, 357, 166]}, "b": {"300 K": [669, 471, 277, 117], "600 K": [778, 580, 384, 200], "900 K": [839, 640, 443, 251]}, "c": {"300 K": [622, 424, 236, 92], "600 K": [725, 527, 331, 152], "900 K": [779, 581, 384, 194]}}, "conductivity_over_relaxation_time_1e18_per_ohm_m_s": {"300 K": [0.013, 0.13, 1.3, 11], "600 K": [0.011, 0.11, 1.1, 9.8], "900 K": [0.0092, 0.092, 0.91, 8.4]}, "conductivity_over_relaxation_time_by_axis_1e18_per_ohm_m_s": {"a": {"300 K": [0.02, 0.2, 1.9, 14], "600 K": [0.014, 0.14, 1.4, 11], "900 K": [0.01, 0.1, 1.0, 8.7]}, "b": {"300 K": [0.0063, 0.063, 0.67, 8.3], "600 K": [0.0077, 0.077, 0.78, 8.3], "900 K": [0.0081, 0.082, 0.82, 8.3]}, "c": {"300 K": [0.013, 0.13, 1.3, 12], "600 K": [0.011, 0.11, 1.1, 9.8], "900 K": [0.009, 0.09, 0.89, 8.1]}}, "fermi_level_below_the_valence_band_top_eV": {"300 K": [-0.12, -0.06, 0.01, 0.11], "600 K": [-0.31, -0.19, -0.06, 0.08], "900 K": [-0.52, -0.34, -0.16, 0.04]}, "conductivity_mass_in_electron_masses": {"300 K": [2.1, 2.1, 2.2, 2.5], "600 K": [2.5, 2.5, 2.6, 2.9], "900 K": [3.1, 3.1, 3.1, 3.4]}, "seebeck_mass_in_electron_masses": {"300 K": [2.7, 2.7, 2.8, 3.3], "600 K": [3.1, 3.1, 3.1, 3.3], "900 K": [3.2, 3.2, 3.2, 3.3]}, "highest_power_factor_over_relaxation_time_1e10_W_per_m_K2_s": {"300 K": 9.8, "600 K": 25, "900 K": 35}, "doping_at_that_power_factor_per_cm3": {"300 K": 7e+20, "600 K": 1e+21, "900 K": 1e+21}, "seebeck_coefficient_at_that_power_factor_microvolt_per_K": {"300 K": 113, "600 K": 158, "900 K": 204}, "gap_of_these_bands_eV": 5.22}, "ground_state": {"method": "r²SCAN", "program": "dft", "energy_above_hull_meV_per_atom": 0, "magnetic_order": "none"}, "notes_on_the_results": {"notes": ["The bands are r²SCAN's, corrected by a fit to HSE06's own levels at 38 k-points. Near the edges the fit misses a point that is left out of it by about 2 meV, on average.", "The bands have a gap of 5.22 eV, against a gap of 4.03 eV in r²SCAN with spin–orbit coupling.", "Within 0.3 eV of their top, the valence bands have maxima at Γ (one valley), at the zone-boundary point k = (0.5, 0, 0) (one valley, 0.10 eV lower), at Γ (one valley, 0.10 eV lower), at Γ (one valley, 0.15 eV lower) and further off at other points. Here k is in the reciprocal axes of the conventional cell. Valleys with a barrier of under 15 meV between them count as one. Where two bands cross, the interpolation can make the crossing look like a valley.", "The sums count the calculated bands' states within 1.2 eV of the band edges, with BoltzTraP2's limit on the Fermi function's argument (fd._FD_XMAX) set to 60. For the second set, our script finds the mean squared velocity at each energy in bins of 0.005 meV, on up to eight randomly shifted k-meshes.", "BoltzTraP2 interpolated the bands from 234 k-points that symmetry leaves distinct, and misses further points near the edges by about 2 meV. The crystal's lattice planes lie up to 11.1 Å apart, so each k-point near a band edge was put on a line of 12 across the zone, at right angles to those planes. As a check, the sums were repeated with lines of half as many, and with a Fourier series that is smoother from one line to the next, each time with other random shifts. That changes the given tables of Seebeck coefficients and conductivities by 3% or less, with a coefficient's size taken as at least 86 μV/K and at most 500.", "The highest power factor is sought among the dopings of 10¹⁷ to 10²¹ per cm³ that give the coefficient the carriers' own sign, and leave the Fermi level within 0.5 eV of the gap. At 600 and 900 K it is still rising at one of those limits."]}, "run_times": {"this_property": ["r²SCAN+SOC single point with band energies, 8 runs (28 atoms, 32 k-points): from 26 s (bands at 8 k-points) to 3.3 min (bands at 45 k-points) on 16 vCPUs, summing to 10 min.", "Gaussian-process model of a hybrid's correction to the bands, 3 runs: 1 to 2 s each on 4 vCPUs (AMD EPYC), summing to 4 s.", "HSE06+SOC single point with band energies, 4 runs (28 atoms, 12 k-points, light settings): from 1.8 min to 2.0 min (both of those: bands at 6 k-points) on 32 vCPUs (AMD EPYC), summing to 7.6 min.", "BoltzTraP2, band interpolation and Boltzmann transport, 3 runs (28 atoms, 27 bands): from 39 s to 47 s (both of those: 234 irreducible k-points) on 4 vCPUs (Intel Xeon), summing to 2.1 min.", "BoltzTraP2, band interpolation and search for valleys (28 atoms, 27 bands, 104 irreducible k-points): 3 s on 4 vCPUs (Intel Xeon).", "Together these used 6.9 vCPU-hours."]}}